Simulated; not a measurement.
{"formula": "Ti3RhGa2", "space_group": "P4/mmm", "property": "Bader charges", "method": {"name": "r²SCAN, with Bader's analysis of the density", "program": "our DFT code", "known_error": "In our tests on over 100 crystals, our DFT code's and VASP's mean charges of an element differed by 0.01 e in the median, and by about 0.3 e at most, in perchlorates, where our DFT code's match a calculation with all the electrons."}, "notes": ["Sites are numbered by element in the order of the structure's list, and are given only where an element's atoms differ by 0.05 e or more.", "A Bader charge is not an oxidation state: in a salt it's usually smaller, and in an alloy it also counts how the atoms share the space.", "Our own script averages the atoms' charges, and gives any maximum of the density on a bond between two like atoms of a non-metal or metalloid to those atoms.", "Electrons between the atoms, as in an electride, count as an atom's unless the density has a maximum there."], "caution": "The crystal's structure or ground state is in some doubt; see the notes after the results.", "values": {"mean_charges_e": {"Ti": 1.14, "Rh": -1.44, "Ga": -0.99}, "charges_of_unlike_sites_e": {"Ti1": 0.97, "Ti2": 1.22}, "mean_basin_volumes_Å3": {"Ti": 11.2, "Rh": 19.4, "Ga": 19.6}}, "structure": {"cell": {"a": 2.848, "c": 11.352}, "sites": [["Ti", "1a", 0, 0, 0], ["Ti", "2g", 0, 0, 0.3453], ["Rh", "1d", 0.5, 0.5, 0.5], ["Ga", "2h", 0.5, 0.5, 0.1714]], "relaxed_in": "r²SCAN", "starting_structure": "a calculated one from the Alexandria database"}, "ground_state": {"method": "r²SCAN", "program": "our DFT code", "energy_above_hull_meV_per_atom": 69, "magnetic_order": "antiferromagnetic", "kind_of_order_is_decided_in_this_method": false}, "notes_on_the_results": {"notes": ["The remaining notes are on the crystal's structure and ground state.", "The magnetic order is undecided, since the lowest states are too close to rank with confidence. DFT often gives a metal weak moments that the real one lacks, so this one's may not be real.", "In its magnetic order, a distortion strains the crystal by up to 0.2%, which is averaged out in the structure that is given."]}, "run_times": {"this_property": ["Our DFT code, r²SCAN single point with Bader charges (12 atoms, 432 k-points, spin-polarised): 41 s on 16 vCPUs (AMD EPYC)."]}}